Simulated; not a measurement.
{"formula": "RhPt2Cu", "space_group": "I4/mmm", "property": "optical response and colour of a metal", "method": {"name": "r²SCAN", "program": "dft", "known_error": "In our tests on 21 metals, its reflectance near 633 nm missed the measured one by 4 percentage points in the median, but by 19 to 28 in copper, TiN and AuAl₂, and in an earlier test by 38 in VN."}, "notes": ["The spectrum is that of independent particles, without local fields or spin–orbit coupling. The free electrons' damping isn't calculated, but taken as 0.1 eV. The transitions between bands are smeared by 0.1 eV, and their lifetimes, which would smooth peaks and dips, are left out.", "A reflectance is a flat surface's at normal incidence, and the colour is that of its mirror reflection in daylight. They and ε are means over polarisations. The film is free-standing and has that mean ε, and the sunlight is AM1.5G. The sphere is far smaller than the wavelength, and a value for a range is a mean over photon energy.", "r²SCAN puts the filled d bands of Cu too high, so any transitions from them begin too low, in a true metal by some tenths of an eV. These are the figures of the magnetic order that is given, and can change much with that order. The plasma energy and colour can be far off if the moments are false.", "The lowest plasmon is taken as the first energy at which ε₁ rises through zero with an ε₂ under 2, or under 5 if that zero is sharp."], "caution": "The crystal's structure or ground state is in some doubt; see the notes after the results.", "values": {"unscreened_plasma_energy_of_free_electrons_eV": 4.81, "least_unscreened_plasma_energy_over_polarisations_eV": 3.36, "polarisation_of_plasmon_and_onset": "across c", "lowest_plasmon_eV": null, "interband_onset_eV": null, "reflectance_percent": {"450 nm": 69, "550 nm": 73, "633 nm": 75, "650 nm": 76}, "permittivity_at_633_nm": {"ε1": -24, "ε2": 34}, "interband_ε2": {"0.5 eV": 114, "0.75 eV": 79, "1 eV": 59, "1.25 eV": 60, "1.5 eV": 64, "2 eV": 32, "3 eV": 14, "5 eV": 5.2}, "plasmonic_quality_−ε1/ε2_at_633_nm": 0.7, "colour_CIELAB": {"L*": 89, "a*": 0, "b*": 3, "C*": 3}, "sunlight_absorbed_by_an_opaque_piece_percent": 27, "daylight_through_a_10_nm_film_percent": 13, "width_of_hyperbolic_range_eV": 0.0, "absorption_of_a_small_sphere_in_water_um2_per_um3": {"400 to 700 nm": 10, "700 to 1350 nm": 2.2}, "mean_interband_ε2_from_800_to_2500_nm": 71}, "structure": {"cell": {"a": 3.838, "c": 7.622}, "sites": [["Rh", "2a", 0, 0, 0], ["Pt", "4d", 0, 0.5, 0.25], ["Cu", "2b", 0, 0, 0.5]], "relaxed_in": "r²SCAN", "starting_structure": "a calculated one from the Alexandria database"}, "ground_state": {"method": "r²SCAN", "program": "dft", "energy_above_hull_meV_per_atom": 29, "magnetic_order": "ferromagnetic", "kind_of_order_is_decided_in_this_method": false}, "notes_on_the_results": {"notes": ["The free electrons' plasma energy is 4.81 eV (5.4 across c and 3.4 along c). The plasmon is given for light polarised across c, where the crystal conducts best. That polarisation's ε₁ first rises through zero at 6.56 eV, but with an ε₂ of 3.5 that is too damped to count as a plasmon. With such a loss a zero counts only if its width is under a fifth of its energy, and this one's width is 2.46 eV. That polarisation has no plasmon up to 24 eV.", "Up to 8 eV, the mean ε₂ of the transitions between bands has a local peak of 4.2 at 7.0 eV. For light polarised across c, the ε₂ of the transitions between bands is already over 1 at 0.3 eV, the lowest energy that is looked at, so no onset is given.", "At 633 nm, depending on the polarisation, it reflects 75% across c and 77% along c, a contrast of 2 points.", "The absorption of a small sphere of it in water has no strong, clear peak between 0.5 and 5 eV, but rises to 102 μm² per μm³ by 5 eV. The sphere's plasmon needs ε₁ near −3.5 and a small ε₂.", "From 6.88 eV to 8 eV, the highest that is looked at, ε₁ is negative for one polarisation and positive for another, and that is the widest of several such stretches. But to count as hyperbolic it has to be larger in size than ε₂ in both, and no such range is 0.05 eV wide. Within that stretch it comes nearest at 7.48 eV, where ε is −0.71 + 3.6i across c and 0.63 + 3.6i along c.", "The remaining notes are on the crystal's structure and ground state.", "The crystal lies 29 meV per atom above another structure of this formula, one from Alexandria in space group Cmmm.", "The magnetic order is undecided, since the lowest states are too close to rank with confidence. DFT often gives a metal weak moments that the real one lacks, so this one's may not be real.", "The moments vanish in a run with spin–orbit coupling, so the magnetic order that is given may exist only without it."]}, "run_times": {"this_property": ["r²SCAN single point with independent-particle optics (4 atoms, 3,456 k-points, 71 bands, k·p interpolation between the k-points, spin-polarised): 2.1 min on 4 vCPUs (Intel Xeon)."]}}